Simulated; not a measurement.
{"formula": "Ru2Ge3", "space_group": "Pbcn", "property": "lattice thermal conductivity", "of": {"temperature_K": 300}, "method": {"name": "the phonons' Boltzmann equation with three-phonon, four-phonon and isotope scattering, and wave-like tunnelling between branches, on forces from r²SCAN", "program": "The DFT code, phono3py 4.13 and FourPhonon 1.3, with our own scripts for the force constants", "known_error": "In our test of r²SCAN near 300 K on 44 crystals that are bonded in three dimensions, it lay typically 13% above single crystals' measured values and 50% above polycrystals', and one in ten was off by a factor of 2."}, "notes": ["The conductivity is a mean over directions, for the perfect lattice as it is at 0 K, whether or not that survives to this temperature.", "The force constants were fitted to the forces in 36 randomly displaced supercells, with Born charges found by perturbation theory with r²SCAN.", "The strongest bonds set the cubic forces' share, which says little of a loosely held atom.", "The carriers' medians are weighted by the heat that each mode carries, and that of the free path needn't be the product of the other two. These medians follow whichever modes still carry the heat, so more scattering can raise them.", "Branches are counted from the lowest at each wavevector.", "The phonons' mesh has 105 wavevectors, and a listed mode's share of the heat is that of all its equivalent wavevectors together. The modes nearest Γ also stand for the longer waves that the mesh misses, so their shares, and those of the lowest frequencies, depend on the mesh.", "Tunnelling between branches is in the conductivity, and is left out of the shares of the heat and of the medians.", "An element's sites are numbered in the order in which the structure lists them.", "Wavevectors q are in the reciprocal axes of the conventional cell.", "The remaining notes are on the crystal's structure and ground state.", "In an intermetallic compound, boride, carbide or silicide of a transition metal, the gap in r²SCAN can be too wide as well as too narrow."], "structure": {"cell": {"a": 11.462, "b": 9.248, "c": 5.726}, "sites": [["Ru", "4c", 0, 0.0434, 0.25], ["Ru", "4c", 0, 0.5741, 0.25], ["Ru", "8d", 0.2462, 0.1877, 0.2414], ["Ge", "8d", 0.074, 0.2158, 0.9591], ["Ge", "8d", 0.1344, 0.3989, 0.4025], ["Ge", "8d", 0.1749, 0.0666, 0.5878]], "relaxed_in": "r²SCAN", "starting_structure": "a calculated one from the Materials Project"}, "values": {"conductivity_W_per_m_K": 2.7, "conductivity_by_axis_W_per_m_K": {"a": 2.4, "b": 2.6, "c": 3.2}, "isotopically_pure_conductivity_W_per_m_K": 2.8, "conductivity_in_100_nm_grains_W_per_m_K": 2.0, "conductivity_by_axis_within_one_100_nm_grain_W_per_m_K": {"a": 1.9, "b": 1.9, "c": 2.4}, "frequency_below_which_heat_is_carried_in_100_nm_grains_cm-1": {"50%": 68, "90%": 196}, "percent_of_heat_by_the_lowest_three_branches_in_100_nm_grains": 45, "lattice_thermal_diffusivity_mm2_per_s": 1.1, "isochoric_heat_capacity_MJ_per_m3_K": 2.52, "heat_carriers": {"median_free_path_nm": 32, "median_speed_km_per_s": 2.9, "median_lifetime_ps": 11, "percent_of_heat_capacity_that_carries_half_the_heat": 0.33}, "frequency_below_which_heat_is_carried_cm-1": {"50%": 48, "90%": 173}, "percent_of_heat_by_frequency_cm-1": {"0 to 50": 55, "50 to 75": 11, "75 to 100": 9, "100 to 125": 8, "125 to 150": 4, "150 to 175": 3, "175 to 200": 3, "200 to 225": 2, "over 225": 4}, "percent_of_heat_by_branch": {"1": 26, "2": 17, "3": 16, "4": 2, "5": 1, "6": 1, "7 to 120": 37}, "modes_that_carry_the_most_heat": [{"branch": 3, "at": "q = (0, 0, 1/7)", "equivalent_wavevectors": 2, "frequency_cm-1": 48, "speed_km_per_s": 5.6, "lifetime_ps": 26, "percent_of_heat": 9.0}, {"branch": 3, "at": "q = (0, 1/5, 0)", "equivalent_wavevectors": 2, "frequency_cm-1": 42, "speed_km_per_s": 5.6, "lifetime_ps": 24, "percent_of_heat": 6.4}, {"branch": 1, "at": "q = (1/3, 0, 1/7)", "equivalent_wavevectors": 4, "frequency_cm-1": 39, "speed_km_per_s": 3.0, "lifetime_ps": 30, "percent_of_heat": 5.5}, {"branch": 1, "at": "q = (1/3, 1/5, 0)", "equivalent_wavevectors": 4, "frequency_cm-1": 38, "speed_km_per_s": 2.9, "lifetime_ps": 21, "percent_of_heat": 3.6}, {"branch": 1, "at": "q = (0, 1/5, 0)", "equivalent_wavevectors": 2, "frequency_cm-1": 25, "speed_km_per_s": 3.3, "lifetime_ps": 35, "percent_of_heat": 3.4}, {"branch": 1, "at": "q = (0, 1/5, 1/7)", "equivalent_wavevectors": 4, "frequency_cm-1": 35, "speed_km_per_s": 2.9, "lifetime_ps": 21, "percent_of_heat": 3.2}, {"branch": 2, "at": "q = (0, 1/5, 0)", "equivalent_wavevectors": 2, "frequency_cm-1": 25, "speed_km_per_s": 3.4, "lifetime_ps": 30, "percent_of_heat": 3.0}, {"branch": 1, "at": "q = (1/3, 0, 0)", "equivalent_wavevectors": 2, "frequency_cm-1": 32, "speed_km_per_s": 3.1, "lifetime_ps": 21, "percent_of_heat": 2.9}], "heat_capacity_weighted_anharmonic_linewidth_percent_of_frequency": 1.6, "cubic_forces_at_classical_thermal_displacements_percent_of_harmonic": 14, "four_phonon_percent_of_heat_carrying_phonons_scattering": 6, "tunnelling_percent_of_conductivity": 20}, "ground_state": {"method": "r²SCAN", "program": "dft", "energy_above_hull_meV_per_atom": 0, "magnetic_order": "none"}, "notes_on_the_results": {"notes": ["The conductivity would be 5% higher without four-phonon scattering, and unchanged in the relaxation-time approximation.", "Our own correction for the longest sound waves, which phono3py's mesh samples poorly, gives 17% of the conductivity.", "The grains' walls are taken to scatter every phonon. The conductivity in grains includes 0.55 W/(m K) of tunnelling, which was calculated again with the walls' scattering added to the modes' widths. The values by axis within one grain include tunnelling.", "Tunnelling isn't calculated again for the mean values without four-phonon scattering and with one isotope of each element, but is held at 0.55 W/(m K).", "By the fitted force constants, the lowest optical mode at Γ is 54 cm⁻¹, with 94% of its kinetic energy on Ge (42% on Ge2 and 30% on Ge1); and the lowest mode of the waves that double the cell, at q = (1/2, 0, 0), is 46 cm⁻¹, moving the atoms mostly along c, with 56% of its kinetic energy on Ge (21% on Ge1 and 18% on Ge3) and 44% on Ru (23% on Ru3 and 11% on Ru1). A mode can be low because its atoms are heavy, so these shares needn't show which atom is held most loosely.", "A separate calculation of its harmonic spectrum, by frozen waves, found no imaginary mode at its own wavevectors."]}, "run_times": {"this_property": ["Drawing of randomly displaced supercells: 3 s on 4 vCPUs (AMD EPYC).", "r²SCAN single point, 40 runs: from 36 s (200 atoms, 2 k-points) to 3.6 min (200 atoms, 6 k-points) on 16 vCPUs (AMD EPYC), summing to 53 min.", "r²SCAN DFPT permittivity and Born charges with their ground state (40 atoms, 72 k-points, further k-points of its own for the field's response): 7.0 min on 16 vCPUs (AMD EPYC).", "phono3py and FourPhonon, phonon Boltzmann transport with three-phonon scattering and randomly sampled four-phonon processes, after a fit of force constants to given forces (40 atoms, 105 three-phonon q-points): 7.7 min on 16 vCPUs (AMD EPYC).", "Together these used 18 vCPU-hours."]}}